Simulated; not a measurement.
{"formula": "Y3Pt2Zn", "space_group": "P4/mmm", "property": "electric field gradients and quadrupole couplings", "method": {"name": "r²SCAN", "program": "dft", "known_error": "These runs use's own PAW data, which differ from the ground state's."}, "notes": ["The gradients are for atoms at rest. Vzz is the tensor's principal value of largest size. A coupling is the size of eQVzz/h, for the isotope's tabulated quadrupole moment Q (Stone, IAEA, INDC(NDS)-0833, 2021). A site's number counts its element's sites in the structure's order.", "Spin–orbit coupling is left out, which can move the gradients at and beside Pt. In our tests it moved some heavy elements' by next to nothing, and Bi's in Bi₂Se₃ by over half.", "We haven't compared a gradient at Pt with measurement, so the known error doesn't cover it."], "caution": "Some of these results are doubtful; see the notes after them.", "structure": {"cell": {"a": 3.537, "c": 10.32}, "sites": [["Y", "1a", 0, 0, 0], ["Y", "2g", 0, 0, 0.3266], ["Pt", "2h", 0.5, 0.5, 0.166], ["Zn", "1d", 0.5, 0.5, 0.5]], "relaxed_in": "r²SCAN", "starting_structure": "a calculated one from the Alexandria database"}, "values": {"sites": {"Y1": {"Vzz_1e21_V_per_m2": 2.41, "asymmetry": 0.0}, "Y2": {"Vzz_1e21_V_per_m2": 0.73, "asymmetry": 0.0}, "Pt": {"Vzz_1e21_V_per_m2": -6.4, "asymmetry": 0.0, "Vzz_axis": "along c"}, "Zn": {"Vzz_1e21_V_per_m2": 3.18, "asymmetry": 0.0, "isotope": "67Zn", "quadrupole_coupling_size_MHz": 9.39, "highest_NQR_line_MHz": 2.82}}}, "ground_state": {"method": "r²SCAN", "program": "dft", "energy_above_hull_meV_per_atom": 47, "magnetic_order": "none"}, "notes_on_the_results": {"notes": ["By Löwdin's projections in the DFT code, Pt's d orbitals hold 9.05 electrons, and dxy + dx²−y² − (dxz + dyz)/2 − dz² is +0.02, with z along the axis of Vzz. These counts move charge from anions to cations, so they compare only between sites with like neighbours, and to about 0.03 electron. A positive imbalance makes Vzz more positive, but uneven p orbitals, which aren't counted, often outweigh it.", "The gradient at Pt is what is left of large parts that cancel.", "At Y1, Y2 and Zn, a coarser mesh of k-points may change the gradient by up to a quarter, or by 0.04 × 10²¹ V/m² where it is small."]}, "run_times": {"this_property": ["r²SCAN single point with electric field gradients (6 atoms, 3,072 k-points): 59 s on 4 vCPUs (Intel Xeon).", "r²SCAN single point with electric field gradients on a coarser k-mesh as a check (6 atoms, 1,568 k-points): 22 s on 4 vCPUs (Intel Xeon).", "r²SCAN single point (6 atoms, 726 k-points): 15 s on 4 vCPUs (AMD EPYC).", "Together these used 6.4 vCPU-minutes."]}}